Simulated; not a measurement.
{"formula": "Sr2InWO6", "space_group": "P2_1/c", "property": "band gap and magnetic moments under pressure", "method": {"name": "r²SCAN+U (U = 3 eV on W), from cells of slightly less and more volume with the shape and atoms relaxed, at 0 K", "program": "dft", "known_error": "In our tests of r²SCAN on nine mostly stiff crystals without moments, the gap's dE/d ln V was on average 1.0 eV from the measured one and its dE/dP 7 meV per GPa, though a soft crystal's error per GPa can be many times that, and those tests say nothing of a magnet's slopes."}, "notes": ["The slopes leave out spin–orbit coupling, which can change them.", "The remaining notes are on the crystal's structure and ground state.", "The gap in r²SCAN+U may be too narrow, but a U on Mo or W can also open a gap in a crystal that is really a metal.", "The magnetic orders were compared without spin–orbit coupling, which is strong on W, and can change which is lowest.", "r²SCAN+U can choose the wrong magnetic order, or give one to a crystal that really has none.", "A U can give moments to a compound with one d electron that really has none, as it does the metal SrVO₃, and VO₂, whose ions really pair."], "values": {"gap_slope_with_pressure_meV_per_GPa": -8.3, "gap_slope_with_log_volume_eV": 1.31, "least_direct_gap_slope_with_log_volume_eV": 1.31, "log_moment_slope_with_log_volume": 0.2, "hydrostatic_bulk_modulus_GPa": 158}, "structure": {"cell": {"a": 5.706, "b": 5.747, "c": 9.895, "beta": 124.67}, "sites": [["Sr", "4e", 0.2558, 0.0315, 0.7513], ["In", "2a", 0, 0, 0], ["W", "2d", 0.5, 0, 0.5], ["O", "4e", 0.1877, 0.0202, 0.2584], ["O", "4e", 0.2662, 0.6993, 0.0323], ["O", "4e", 0.3346, 0.2215, 0.0412]], "relaxed_in": "r²SCAN+U (U = 3 eV on W)", "starting_structure": "a calculated one from the Alexandria database"}, "ground_state": {"method": "r²SCAN+U", "program": "dft", "energy_above_hull_meV_per_atom": 34, "band_gap_eV": 1.51, "band_gap_with_spin_orbit_eV": 1.47, "magnetic_order": "ferromagnetic"}, "notes_on_the_results": {"notes": ["With 2% less and more volume (steps of 0.02 in ln V), and the shape and atoms relaxed, in the same magnetic order, the pressure changes by +3.30 and −3.02 GPa, which is a bulk modulus of 158 GPa. Each 1% of volume changes a by 0.30%, b by 0.38% and c by 0.32%, and the angles too.", "The r²SCAN+U gap changes by −25 meV when squeezed and by +27 meV when stretched, so dE/d ln V is 1.31 eV and dE/dP is −8.3 meV per GPa.", "The gap stays direct, so the least direct gap has nearly the same slope.", "The integral of the spin density's size, which is 0.11 μB per atom, changes by −0.43% when squeezed and by +0.37% when stretched, so d ln m/d ln V is 0.20. The net moment doesn't change."]}, "run_times": {"this_property": ["r²SCAN+U relaxation in a fixed cell, 7 runs (20 atoms, 150 k-points, spin-polarised): from 22 s (1 step) to 79 s (6 steps) on 16 vCPUs (AMD EPYC), summing to 6.7 min.", "r²SCAN+U single point with band energies, 3 runs (20 atoms, 150 k-points, bands at 59 k-points, spin-polarised): 31 to 33 s each on 16 vCPUs (AMD EPYC), summing to 95 s.", "Together these used 2.2 vCPU-hours."]}}